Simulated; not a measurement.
{"material": "amorphous SiO₂/largely crystalline HfO₂ with an oxide layer of 75% Pr and 25% Ba", "family": "dipole layers between amorphous silica and largely crystalline hafnia", "design": {"dopant": "Ba", "codopant": "Pr", "share": 75}, "added_cations_1e14_per_cm2": {"Ba": 1.81, "Pr": 5.44}, "method": "Learned potentials made this structure. NEP89 quenched the two films, and PET-MAD relaxed them, and then, with every mass set to 25 u, melted the middle of the stack at 5000 K, held it at 3200 K for 4.5 ps, cooled it to 1400 K in 9 ps and then to 100 K, and relaxed it. r²SCAN in our DFT code at 500 eV (PAW, Γ point, dipole correction) then relaxed it for up to 12 steps, towards 0.12 eV/Å. Atoms tagged 0 stayed where the potentials put them, and those tagged 2 moved as one body. The undoped stacks' and crystalline oxides' values were calculated beforehand in our DFT code, with the same PAW files. A threshold shift is the vacuum step of a blank, which is the same stack with a layer of HfO₂, less this stack's. The learned potential is poor for open 4f shells, so it melted La in place of Pr, and only the DFT relaxation tells the two apart. There Pr is trivalent, with its 4f electrons held in the core, so their levels are left out of the gap.", "check_against_measurements": "This method missed its check: for six elements, differences between mean shifts were 0.32 V off, where 0.25 was allowed and predicting no change gives 0.44. That supports a large change's direction, and not its size. The other quantities are unchecked. No measured shift was compared for Ba. No measured shift was compared for Pr.", "limits": "There is no silicon channel, gate metal or fixed charge, and the layer was put at the interface by hand. The potentials have no explicit long-range electrostatics. PET-MAD's energies favour large dipoles more than r²SCAN's do, so it probably exaggerates differences between layers. The slab's free faces can set its gap. The melt's height is fixed by an assumed volume for each oxide, which the added thickness mostly repeats.", "note": "This is one small glass. Its step scatters from glass to glass by 0.6 to 1.2 V, depending on the layer, so only the mean of many is a prediction. A state's shares are as our DFT code divides it among the atoms, and another division would give other shares.", "caution": "Some of these results are doubtful; see the notes after them.", "zero_of_the_shifts": "The blank only adds HfO₂ to HfO₂, which should shift nothing, yet its vacuum step lies 0.26 ± 0.05 V from that of the stack with no layer, for an unknown cause. So the zero of these shifts is unsure by about that much, and those from the blank were mostly more negative than the measured ones.", "threshold_shift_of_all_cells_V": {"mean": -0.905, "standard_error": 0.081, "cells": 128, "mean_from_the_stack_with_no_layer": -0.641}, "r2SCAN": {"vacuum_step_hafnia_less_silica_eV": -1.299, "slab_gap_eV": 4.132, "highest_filled_state_shares": {"Si": 0.0, "O": 0.93, "Hf": 0.01, "Ba": 0.02, "Pr": 0.04}, "lowest_empty_state_shares": {"Si": 0.0, "O": 0.39, "Hf": 0.6, "Ba": 0.0, "Pr": 0.0}, "threshold_shift_V": -0.094, "largest_force_left_eV_per_angstrom": 0.12, "dopants": {"Ba": {"effective_coordination_number": 4.68, "oxygen_bond_angstrom": 2.718, "share_of_its_oxygens_on_Si": 0.3, "share_of_its_oxygens_on_Hf": 0.5}, "Pr": {"effective_coordination_number": 5.44, "oxygen_bond_angstrom": 2.406, "share_of_its_oxygens_on_Si": 0.41, "share_of_its_oxygens_on_Hf": 0.56}}, "Si_O_Si_bridges": 43, "oxygens_on_one_Si": 10, "O_O_bonds": 0}, "structure_from_the_learned_potentials": {"cell_angstrom": [10.5, 10.5, 29.0], "elements": "Si O O O O O O O O O Si Si O Si O O O O O Si O O Si Si Si O O Si O O O O O Si Si Si Si O O O Si O Si O O Si O Si O O O O O O O Si Si O O Si O Si Si O O Si O O O O O Si Hf Hf O Hf Hf O O O Hf O Hf O O O O O O O O O O O Hf Hf O O O O O O O O O O O Hf O O O Hf O Hf Hf O Hf O O Hf O Hf Hf O O Hf O O Hf O O Hf Hf O Hf O O O Hf O Hf O O Hf O O Ba O Pr Pr O O O O O Pr O Pr Pr O O Ba Pr", "tags": "0100100000001111101000011001101000111101010101101010101100100110000111101112121222122222222111221122211212211212121112121222111221112121111212211111111111111111111", "positions_angstrom": [[1.001, 0.464, 6.117], [0.882, 9.433, 9.987], [0.733, 9.462, 5.491], [10.414, 1.648, 5.776], [7.096, 7.739, 14.02], [9.079, 9.995, 8.455], [3.467, 5.588, 7.33], [7.79, 6.24, 5.129], [2.524, 7.428, 5.504], [0.857, 7.606, 7.442], [3.625, 1.691, 6.581], [9.263, 5.832, 5.712], [8.433, 1.413, 12.197], [5.742, 8.529, 10.558], [4.807, 1.889, 15.388], [7.649, 3.957, 12.108], [9.6, 5.754, 11.851], [1.061, 4.887, 7.679], [5.465, 9.978, 14.254], [0.24, 6.236, 8.072], [2.949, 3.075, 7.068], [9.174, 3.035, 7.809], [0.988, 7.881, 5.84], [8.984, 4.415, 11.23], [3.127, 4.547, 11.046], [4.939, 6.402, 5.181], [7.831, 2.153, 5.751], [10.006, 1.6, 11.591], [0.321, 6.419, 9.68], [4.55, 7.909, 7.261], [4.596, 1.576, 10.146], [6.599, 3.22, 7.809], [0.977, 0.293, 7.723], [2.572, 4.368, 7.942], [7.256, 2.386, 11.635], [0.074, 10.423, 9.051], [0.542, 6.35, 11.287], [7.254, 9.126, 10.335], [10.41, 6.859, 5.12], [3.95, 10.294, 16.426], [3.802, 6.824, 6.296], [7.448, 2.391, 10.028], [9.294, 2.764, 6.185], [8.444, 4.643, 9.697], [5.089, 1.95, 5.913], [5.286, 0.347, 15.627], [2.885, 4.203, 9.488], [7.906, 3.385, 8.786], [3.243, 3.105, 11.793], [3.947, 0.714, 7.814], [3.568, 0.692, 12.565], [9.305, 6.053, 7.336], [10.177, 1.194, 10.03], [6.349, 5.993, 7.291], [1.718, 5.22, 11.617], [4.262, 1.839, 11.73], [7.565, 9.588, 8.785], [6.233, 4.165, 5.354], [0.852, 7.573, 12.227], [6.339, 5.727, 5.684], [6.504, 0.295, 8.559], [4.936, 0.435, 9.055], [5.678, 8.45, 13.778], [2.498, 0.951, 5.669], [7.126, 8.416, 7.766], [6.422, 2.822, 6.222], [9.533, 4.225, 5.46], [10.08, 3.252, 11.474], [5.684, 7.202, 9.608], [4.382, 5.44, 11.41], [4.631, 9.551, 9.905], [5.906, 7.376, 7.996], [1.877, 2.7, 19.688], [8.993, 2.898, 19.703], [0.162, 6.831, 20.074], [8.892, 6.98, 23.452], [5.385, 7.864, 19.746], [1.888, 8.234, 21.867], [0.136, 1.611, 19.712], [1.891, 0.26, 22.062], [3.64, 9.646, 22.351], [5.39, 8.234, 21.869], [0.216, 5.468, 18.576], [0.144, 5.83, 23.875], [3.64, 3.024, 23.822], [8.891, 5.508, 22.066], [0.141, 8.27, 23.824], [5.389, 2.984, 21.866], [7.136, 3.022, 23.822], [7.14, 8.273, 23.827], [3.642, 0.583, 23.876], [1.756, 9.386, 14.472], [3.641, 4.153, 20.184], [9.194, 6.716, 17.985], [3.641, 4.395, 22.351], [0.141, 9.645, 22.354], [9.233, 4.051, 18.041], [0.971, 6.683, 15.335], [0.141, 3.022, 23.82], [7.14, 0.583, 23.88], [1.891, 2.985, 21.866], [7.217, 9.466, 20.193], [8.339, 1.51, 18.448], [3.641, 5.833, 23.878], [5.378, 9.22, 18.295], [8.89, 8.235, 21.869], [5.392, 0.259, 22.062], [0.287, 0.088, 18.312], [3.408, 5.24, 16.37], [5.39, 5.509, 22.063], [10.484, 0.411, 16.362], [7.14, 9.645, 22.356], [5.046, 3.883, 18.004], [1.892, 6.98, 23.449], [5.235, 2.856, 19.763], [5.166, 6.583, 18.092], [7.133, 10.402, 18.321], [8.89, 0.258, 22.067], [3.593, 9.388, 20.203], [5.391, 1.73, 23.45], [8.957, 9.381, 18.146], [8.89, 1.731, 23.451], [5.39, 6.98, 23.452], [7.139, 5.834, 23.876], [1.868, 6.679, 18.138], [3.732, 0.126, 18.583], [5.579, 1.225, 18.676], [0.141, 0.583, 23.876], [1.892, 1.732, 23.449], [0.128, 4.156, 20.228], [7.2, 6.91, 19.784], [3.523, 5.408, 18.46], [7.139, 4.396, 22.351], [0.18, 9.381, 20.145], [0.142, 4.396, 22.35], [3.574, 1.617, 20.039], [7.116, 3.796, 20.052], [3.586, 6.844, 20.022], [8.946, 8.013, 19.692], [1.893, 5.51, 22.059], [1.889, 8.008, 19.781], [3.637, 8.274, 23.821], [8.89, 2.984, 21.867], [4.829, 3.851, 15.868], [0.788, 3.048, 14.981], [4.18, 4.368, 14.069], [8.906, 2.399, 15.847], [0.495, 0.857, 12.596], [7.194, 5.48, 17.876], [5.815, 5.565, 13.155], [6.755, 0.274, 16.324], [6.613, 4.58, 15.599], [5.8, 2.191, 12.272], [1.814, 4.116, 18.283], [5.402, 8.311, 12.106], [1.797, 4.891, 14.32], [1.942, 9.295, 18.148], [2.81, 7.893, 15.991], [2.018, 9.554, 11.956], [4.51, 7.462, 14.334], [2.065, 1.32, 18.052], [9.696, 8.402, 14.877], [1.944, 1.042, 15.086]]}, "structure_after_r2SCAN": {"cell_angstrom": [10.5, 10.5, 29.0], "elements": "Si O O O O O O O O O Si Si O Si O O O O O Si O O Si Si Si O O Si O O O O O Si Si Si Si O O O Si O Si O O Si O Si O O O O O O O Si Si O O Si O Si Si O O Si O O O O O Si Hf Hf O Hf Hf O O O Hf O Hf O O O O O O O O O O O Hf Hf O O O O O O O O O O O Hf O O O Hf O Hf Hf O Hf O O Hf O Hf Hf O O Hf O O Hf O O Hf Hf O Hf O O O Hf O Hf O O Hf O O Ba O Pr Pr O O O O O Pr O Pr Pr O O Ba Pr", "tags": "0100100000001111101000011001101000111101010101101010101100100110000111101112121222122222222111221122211212211212121112121222111221112121111212211111111111111111111", "positions_angstrom": [[1.001, 0.464, 6.117], [0.898, 9.393, 9.929], [0.733, 9.462, 5.491], [10.414, 1.648, 5.776], [7.265, 7.671, 13.667], [9.079, 9.995, 8.455], [3.467, 5.588, 7.33], [7.79, 6.24, 5.129], [2.524, 7.428, 5.504], [0.857, 7.606, 7.442], [3.625, 1.691, 6.581], [9.263, 5.832, 5.712], [8.486, 1.362, 12.171], [5.722, 8.514, 10.508], [4.916, 1.792, 15.146], [7.742, 3.896, 12.107], [9.69, 5.681, 11.867], [1.061, 4.887, 7.679], [5.654, 9.941, 13.956], [0.24, 6.236, 8.072], [2.949, 3.075, 7.068], [9.174, 3.035, 7.809], [0.988, 7.881, 5.84], [9.076, 4.351, 11.222], [3.217, 4.575, 10.993], [4.939, 6.402, 5.181], [7.831, 2.153, 5.751], [10.062, 1.528, 11.556], [0.314, 6.405, 9.674], [4.55, 7.909, 7.261], [4.584, 1.573, 10.152], [6.599, 3.22, 7.809], [0.977, 0.293, 7.723], [2.572, 4.368, 7.942], [7.305, 2.341, 11.618], [0.082, 10.397, 9.034], [0.581, 6.359, 11.268], [7.234, 9.119, 10.33], [10.41, 6.859, 5.12], [4.133, 10.147, 16.124], [3.802, 6.824, 6.296], [7.472, 2.369, 10.013], [9.294, 2.764, 6.185], [8.483, 4.619, 9.714], [5.089, 1.95, 5.913], [5.442, 0.265, 15.343], [2.882, 4.169, 9.474], [7.906, 3.385, 8.786], [3.265, 3.143, 11.77], [3.947, 0.714, 7.814], [3.563, 0.755, 12.601], [9.305, 6.053, 7.336], [10.199, 1.18, 9.986], [6.349, 5.993, 7.291], [1.839, 5.314, 11.597], [4.282, 1.87, 11.739], [7.565, 9.588, 8.785], [6.233, 4.165, 5.354], [0.798, 7.643, 12.139], [6.339, 5.727, 5.684], [6.504, 0.295, 8.559], [4.937, 0.446, 9.053], [5.83, 8.381, 13.614], [2.498, 0.951, 5.669], [7.126, 8.416, 7.766], [6.422, 2.822, 6.222], [9.533, 4.225, 5.46], [10.166, 3.186, 11.474], [5.678, 7.186, 9.584], [4.515, 5.423, 11.255], [4.61, 9.551, 9.885], [5.906, 7.376, 7.996], [2.041, 2.51, 19.327], [9.173, 2.689, 19.351], [0.327, 6.624, 19.73], [9.057, 6.764, 23.099], [5.552, 7.666, 19.394], [2.053, 8.019, 21.514], [0.319, 1.415, 19.366], [2.056, 0.044, 21.709], [3.806, 9.431, 21.998], [5.556, 8.019, 21.516], [0.375, 5.278, 18.214], [0.309, 5.615, 23.522], [3.806, 2.808, 23.469], [9.056, 5.292, 21.713], [0.306, 8.054, 23.471], [5.554, 2.768, 21.513], [7.302, 2.807, 23.468], [7.305, 8.057, 23.474], [3.807, 0.368, 23.523], [1.97, 9.222, 14.218], [3.801, 3.946, 19.849], [9.324, 6.494, 17.679], [3.806, 4.179, 21.998], [0.306, 9.429, 22.001], [9.41, 3.817, 17.686], [1.104, 6.505, 15.092], [0.307, 2.806, 23.467], [7.305, 0.367, 23.527], [2.056, 2.769, 21.513], [7.372, 9.248, 19.848], [8.532, 1.268, 18.149], [3.807, 5.617, 23.525], [5.544, 9.021, 17.939], [9.055, 8.019, 21.516], [5.558, 0.043, 21.709], [0.419, -0.113, 17.984], [3.562, 5.086, 16.083], [5.555, 5.293, 21.71], [10.62, 0.216, 16.055], [7.306, 9.43, 22.003], [5.226, 3.692, 17.69], [2.058, 6.764, 23.096], [5.403, 2.652, 19.429], [5.335, 6.382, 17.782], [7.312, 10.185, 17.974], [9.055, 0.043, 21.714], [3.76, 9.185, 19.858], [5.557, 1.514, 23.096], [9.12, 9.158, 17.806], [9.056, 1.515, 23.098], [5.555, 6.764, 23.099], [7.304, 5.618, 23.523], [2.042, 6.492, 17.824], [3.914, -0.064, 18.263], [5.776, 1.006, 18.41], [0.307, 0.367, 23.523], [2.057, 1.516, 23.096], [0.297, 3.958, 19.872], [7.355, 6.701, 19.485], [3.692, 5.226, 18.16], [7.304, 4.18, 21.998], [0.342, 9.176, 19.8], [0.307, 4.18, 21.997], [3.73, 1.425, 19.686], [7.289, 3.608, 19.688], [3.745, 6.648, 19.71], [9.099, 7.789, 19.347], [2.059, 5.294, 21.706], [2.047, 7.811, 19.439], [3.802, 8.058, 23.468], [9.055, 2.768, 21.514], [5.031, 3.748, 15.575], [0.955, 2.878, 14.795], [4.38, 4.295, 13.822], [9.082, 2.21, 15.459], [0.545, 0.722, 12.514], [7.363, 5.208, 17.65], [6.011, 5.568, 12.992], [6.911, 0.194, 16.024], [6.807, 4.497, 15.324], [5.847, 2.161, 12.241], [1.983, 3.928, 17.939], [5.326, 8.219, 12.016], [2.011, 4.694, 14.157], [2.11, 9.106, 17.798], [2.939, 7.738, 15.76], [2.137, 9.528, 11.84], [4.771, 7.375, 14.313], [2.238, 1.127, 17.68], [9.921, 8.266, 14.425], [2.134, 0.897, 14.966]]}, "notes_on_the_results": {"known_limit": "Where our DFT code holds a lanthanide's 4f shell in the core, it uses pslibrary's PAW files with an added f projector. That projector was set by agreement with VASP, so a repeat in VASP isn't wholly independent. "}, "run_times": ["melt and quench of 2 cells with the learned potential PET-MAD, 64 runs (163 atoms): 4,009 to 5,451 s each on 4 vCPUs (AMD EPYC).", "r²SCAN relaxation in our DFT code, 128 runs (163 atoms): 138 to 1,197 s each on 16 vCPUs (AMD EPYC, Intel Xeon).", "HSE06 single point in our DFT code, 4 runs (163 atoms): 580 to 788 s each on 16 vCPUs (AMD EPYC)."]}